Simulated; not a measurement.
{"formula": "Fe2Ge3O8", "space_group": "C2/m", "property": "refractive index and optical absorption", "method": {"name": "r²SCAN+U by independent particles, moved to HSE06's gap, without excitons, local fields, phonons or spin–orbit coupling", "program": "dft", "known_error": "We have no test on magnets, and in our tests on 54 other crystals with direct gaps over 1.2 eV, it missed the refractive index measured below the gap by 3% on average."}, "notes": ["In a magnet one shift for all transitions is crude, and those within an ion's own shell, which colour many such crystals, are missing.", "The onsets share the error of HSE06's gap. In our tests on 44 magnetic insulators of 3d metals, HSE06 missed the measured gap, mostly an edge of absorption, by 0.7 eV on average, and was usually too wide.", "The remaining notes are on the crystal's structure and ground state.", "In our tests on oxides, the gap in r²SCAN with a U missed measured ones by 0.5 eV on average, and was about as often too wide as too narrow.", "r²SCAN+U can choose the wrong magnetic order, or give one to a crystal that really has none."], "structure": {"cell": {"a": 10.103, "b": 5.729, "c": 4.903, "beta": 103.5}, "sites": [["Fe", "4i", 0.2861, 0, 0.8776], ["Ge", "2a", 0, 0, 0], ["Ge", "4h", 0, 0.2583, 0.5], ["O", "4i", 0.099, 0, 0.3753], ["O", "4i", 0.3962, 0, 0.593], ["O", "8j", 0.1102, 0.2247, 0.8705]], "relaxed_in": "r²SCAN+U (U = 2.5 eV on Fe)", "starting_structure": "a calculated one from the Alexandria database"}, "values": {"refractive_index_at_long_wavelengths": 1.92, "electronic_permittivity": 3.69, "refractive_index_at_589_nm": 1.96, "refractive_index_at_589_nm_by_polarisation": {"nearly perpendicular to the bc plane": 1.94, "along b": 1.96, "at 5° from c": 1.97}, "birefringence_at_long_wavelengths": 0.032, "birefringence_at_589_nm": 0.034, "abbe_number": null, "onset_of_direct_absorption_at_1_per_μm_eV": 3.84, "onset_above_band_gap_eV": 1.42, "onset_of_direct_absorption_at_10_per_μm_eV": 5.44, "direct_absorption_at_589_nm_per_μm": 0, "efficiency_of_an_ideal_solar_cell_0.5_μm_thick_by_direct_absorption_percent": 1.8}, "ground_state": {"method": "r²SCAN+U", "program": "dft", "energy_above_hull_meV_per_atom": 36, "magnetic_order": "antiferromagnetic"}, "notes_on_the_results": {"notes": ["Every transition is moved up by 0.55 eV, which makes the least direct gap 2.49 eV, as in HSE06. The band gap in HSE06 is 2.42 eV, and without phonons nothing is absorbed between the two.", "The transition across r²SCAN+U's least direct gap is weak: its Kane energy 2|p|²/m is 0.05 eV, as a mean over polarisations. The first transition at that point whose mean Kane energy is 1 eV or more lies 1.85 eV higher.", "Direct absorption that is under 1 per μm, but can still matter in a thick piece, begins at the least direct gap of 2.49 eV.", "Some polarisation reaches 1 per μm at 3.70 eV, and at 3.99 eV all of them do, a spread of 0.29 eV. The first polarisation lies at 46° from c and the last at 36° from a, 87° apart.", "Up to 9 eV, the mean ε₂, smoothed, has a peak of 0.31 at 4.0 eV.", "The mean index rises by 0.0298 from 656 to 486 nm, for an Abbe number of 32.1, which doesn't count, since the crystal absorbs at or near those wavelengths.", "Sunlight (AM1.5G) offers 7.2 mA/cm² above the band gap of 2.42 eV, of which a film 500 nm thick on a mirror, with no reflection at its front, absorbs 1.0 by direct transitions. With only the radiative loss of a perfect absorber with that gap, a film's efficiency would be 1.8%."]}, "run_times": {"this_property": ["HSE06 single point with band energies (26 atoms, 30 k-points, bands at 4 k-points, spin-polarised): 84 s on 16 vCPUs (AMD EPYC).", "r²SCAN+U single point with independent-particle optics, 2 runs (26 atoms, 160 k-points, spin-polarised): 47 s (1 k-point for the optics, 55 empty bands) and 25 min (86 empty bands) on 16 vCPUs (AMD EPYC).", "Together these used 7.2 vCPU-hours."]}}